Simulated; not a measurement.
{"material": "amorphous Hf₅₇La₂₃Sr₁₁Si₉ oxide", "nominal_atomic_percent": {"Hf": 20.54, "La": 8.29, "O": 63.96, "Si": 3.24, "Sr": 3.96}, "how_its_cells_were_made": "The learned potential PET-MAD-S 1.6 cooled 6 melts of about 98 atoms (starting temperature 4300 to 4500 K) at 94 to 99 K/ps, with its pressure corrected to DFT's, to 45% of their starting temperature, and then to 300 K in a few ps. VASP, in r²SCAN+rVV10 without spin, then relaxed each glass's atoms and volume at 0 K. Springs kept the hot anions from pairing. So fast a quench leaves more disorder than a real glass has, and the composition may really crystallise or unmix.", "cell": "Number 3 of 6. One cell's values scatter about the glass's.", "atoms_in_the_cell": {"Hf": 20, "La": 8, "O": 62, "Si": 3, "Sr": 4}, "structure": {"method": "A learned potential's quench, last relaxed in r²SCAN+rVV10 by our DFT code.", "cubic_cell_side_angstrom": 11.234, "positions_angstrom": {"Hf": [[10.22, 5.63, 7.85], [1.53, 7.16, 6.84], [9.6, 0.64, 5.52], [6.58, 9.07, 1.13], [3.38, 8.76, 1.14], [3.91, 1.38, 1.8], [3.85, 7.92, 9.54], [7.21, 1.05, 3.28], [0.39, 7.28, 3.43], [8.23, 8.44, 9.73], [8.34, 3.41, 6.52], [8.92, 3.68, 2.43], [0.87, 1.66, 6.89], [8.4, 6.06, 4.65], [0.06, 4.14, 4.85], [8.91, 6.6, 1.02], [4.78, 10.16, 3.88], [3.4, 9.96, 6.52], [1.75, 3.61, 2.15], [8.62, 9.36, 4.04]], "La": [[6.95, 1.09, 10.91], [1.04, 6.42, 11.15], [3.69, 6.56, 4.17], [10.6, 3.12, 10.2], [5.94, 6.35, 7.15], [5.21, 5.21, 0.22], [1.08, 10.78, 3.3], [4.11, 2.03, 5.76]], "O": [[4.86, 6.19, 9.2], [3.39, 10.58, 2.09], [6.81, 10.36, 4.12], [6.37, 1.26, 8.54], [5.35, 5.48, 2.54], [0.01, 5.21, 9.46], [3.69, 3.41, 1.56], [6.46, 3.68, 7.36], [7.34, 9.93, 10.68], [0.33, 0.44, 5.21], [4.18, 2.76, 8.18], [1.95, 8.0, 2.31], [3.39, 6.7, 0.29], [8.96, 10.1, 5.92], [8.21, 5.64, 2.68], [9.83, 7.47, 10.51], [2.42, 9.14, 10.65], [10.24, 0.75, 7.59], [5.03, 8.58, 2.49], [9.36, 9.96, 8.97], [10.79, 6.68, 1.7], [7.27, 7.92, 8.14], [6.49, 11.05, 1.71], [1.15, 4.13, 0.4], [0.55, 5.16, 6.7], [3.4, 6.2, 6.52], [5.05, 1.12, 3.5], [7.23, 7.22, 11.22], [10.46, 6.08, 4.59], [9.0, 3.99, 4.57], [8.25, 8.42, 2.11], [2.89, 10.67, 4.62], [8.27, 1.94, 1.71], [10.63, 8.97, 3.64], [8.46, 5.52, 6.66], [4.4, 3.92, 4.4], [1.69, 7.6, 4.92], [10.38, 2.68, 6.02], [5.01, 11.15, 5.95], [10.83, 7.46, 7.56], [4.44, 8.63, 5.2], [0.26, 0.15, 9.79], [9.11, 1.24, 9.96], [1.91, 1.59, 2.23], [9.13, 0.19, 3.58], [4.48, 1.09, 11.23], [9.33, 3.71, 8.24], [7.78, 1.66, 5.47], [6.79, 3.23, 3.18], [9.18, 4.56, 0.6], [7.77, 7.85, 4.98], [4.49, 9.12, 8.09], [4.98, 8.74, 11.08], [1.16, 2.57, 8.64], [6.45, 5.31, 4.89], [10.93, 3.36, 2.92], [2.11, 6.98, 8.93], [2.56, 0.55, 7.16], [1.59, 5.14, 3.52], [1.77, 9.09, 7.24], [6.04, 3.4, 10.07], [1.73, 2.96, 5.6]], "Si": [[10.02, 0.22, 9.12], [5.77, 2.78, 8.58], [5.76, 4.4, 3.69]], "Sr": [[0.41, 9.03, 9.22], [2.55, 4.53, 8.29], [6.86, 10.35, 7.2], [2.74, 0.8, 9.59]]}}, "density": {"method": "The volume that VASP's r²SCAN+rVV10 gave after the learned potential's quench.", "known_error": "It was 4% from the measured density (root mean square) in 45 oxide glasses and dense films.", "g_per_cm3": 7.15}, "thermal_conductivity": {"method": "Calculated by the harmonic theory of Allen and Feldman, in r²SCAN+rVV10 without spin, by our plane-wave PAW DFT code. That relaxed the cell's atoms again at its volume, to 0.003 eV/Å, and found its force constants by perturbation theory, at 500 eV and Γ. They were interpolated to 4×4×4 wavevectors, with the long-ranged forces of the Born charges. A mode's diffusivity sums its couplings to the others by the heat flux, and we gave that sum's delta function a Gaussian's standard deviation of 1 meV, which is four spacings of the lower half of the modes. The modes have Bose–Einstein statistics, and the structure is frozen at every temperature. Anharmonicity, the long free paths of sound waves, any electrons' heat and a film's interfaces are left out.", "known_error": "It usually reads low, and it failed its check on films. For about 55 bulk oxide glasses at room temperature, it gave a median 0.8 of the measured value, and 0.65 to 1.1 for eight in ten. About a quarter of those were measured as diffusivities, which we multiplied by our own heat capacities. For 19 oxide and nitride films the median was 0.8 too, but that range was 0.5 to 1.6, and it predicted the changes between one laboratory's films no better than assuming none. In–Zn and In–Ga–Zn oxides read 0.45 to 0.75, and no oxide of Hf or Zr could be checked. Other temperatures are nearly unchecked, and the cold values can be much lower still, as Si₃N₄'s was at 100 K.", "at_300_k_w_per_m_k": 0.682, "along_x_y_and_z_at_300_k_w_per_m_k": [0.68, 0.67, 0.696], "by_temperature_w_per_m_k": {"100 K": 0.373, "150 K": 0.491, "200 K": 0.577, "250 K": 0.639, "300 K": 0.682, "400 K": 0.736, "500 K": 0.765, "600 K": 0.783}}, "dielectric_response": {"method": "Perturbation theory in r²SCAN+rVV10 by our DFT code, on a shifted 2×2×2 mesh, with the ions' part from the harmonic modes at Γ. One soft mode can dominate that part in a cell.", "known_error": "These weren't themselves checked against measurements. In 356 oxide cells both constants were a median 2% above those of a method in VASP, whose static constant erred by about 25% against measured oxides. That one was 1.6 to 1.8 times too high for five of nine films with much La or Zr, and only 0.4 to 0.6 of the four highest measured constants, those of Nb₂O₅, SrTa₂O₆, LaLuO₃ and a bismuth borate.", "electronic_dielectric_constant": 3.81, "static_dielectric_constant": 20.4, "mean_born_charges_e": {"Hf": 4.68, "La": 4.22, "O": -2.38, "Si": 3.35, "Sr": 2.57}}, "run_times": ["r²SCAN+rVV10 relaxation, perturbation theory with a field and Allen–Feldman sums in our DFT code (97 atoms): 703 s on 16 vCPUs (AMD EPYC)."]}